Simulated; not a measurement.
{"formula": "C6H10CoO6", "space_group": "C2/c", "property": "relaxed structure and formation energy", "method": {"name": "r²SCAN+U+rVV10 (U = 2.3 eV on Co)", "program": "dft", "known_error": "On molecular and organic crystals with hydrogen in our tests, none with a Hubbard U, it put 14 formation energies 0.1 eV per atom below their measured enthalpies, and made volumes 5% too small, on average. Its competing phases and elements may have used any of our builds. Put on one zero, their energies agreed within 0.13 meV per atom in nine of ten, but about one magnetic run in fifty ended in another state."}, "notes": ["The hull is built from a list of measured and predicted phases of these elements, in the same method. Most of those were relaxed by a learned potential and then loosely by DFT, which in a few left the potential's cell as it was.", "The energies of the metals with a U, and of O₂, F₂ and Cl₂, each have a shift that is fitted to measured formation enthalpies.", "The formation energy leaves out zero-point energy, which matters with so much hydrogen.", "An organic compound can lie far above the hull and still keep, since its bonds change only over high barriers.", "The groups are judged by their atoms' distances, and leave out bonds to metals.", "A label such as H1 counts that element's sites, in the structure's order.", "The formation energy is relative to Co's fitted energy, H₂ molecules, graphite and O₂'s fitted energy.", "Our list of phases has no other structure of this formula, so none was compared.", "In our tests on oxides, the gap in r²SCAN with a U missed measured ones by 0.5 eV on average, and was about as often too wide as too narrow.", "r²SCAN+U+rVV10 can choose the wrong magnetic order, or give one to a crystal that really has none."], "caution": "Some of these results are doubtful; see the notes after them.", "structure": {"cell": {"a": 15.441, "b": 7.02, "c": 8.114, "beta": 115.57}, "sites": [["Co", "4c", 0.25, 0.25, 0], ["H", "8f", 0.041, 0.163, 0.9281], ["H", "8f", 0.0653, 0.3194, 0.4102], ["H", "8f", 0.0872, 0.4657, 0.2531], ["H", "8f", 0.1751, 0.298, 0.388], ["H", "8f", 0.1992, 0.4863, 0.6424], ["C", "8f", 0.041, 0.0423, 0.0114], ["C", "8f", 0.1199, 0.3968, 0.3861], ["C", "8f", 0.136, 0.0229, 0.651], ["O", "8f", 0.1394, 0.1582, 0.7551], ["O", "8f", 0.1602, 0.4571, 0.0201], ["O", "8f", 0.2106, 0.0642, 0.1604]], "relaxed_in": "r²SCAN+U+rVV10 (U = 2.3 eV on Co)", "before_relaxation": {"source": "a measured one from the Crystallography Open Database", "space_group": "C2/c", "cell": {"a": 15.547, "b": 7.02, "c": 8.227, "beta": 115.73}, "sites": [["Co", "4c", 0.25, 0.25, 0], ["H", "8f", 0.0423, 0.141, 0.941], ["H", "8f", 0.0671, 0.3365, 0.4082], ["H", "8f", 0.089, 0.4586, 0.2662], ["H", "8f", 0.1651, 0.3058, 0.3923], ["H", "8f", 0.1913, 0.486, 0.617], ["C", "8f", 0.0407, 0.041, 0.0098], ["C", "8f", 0.1172, 0.3998, 0.3861], ["C", "8f", 0.1362, 0.0212, 0.6513], ["O", "8f", 0.1394, 0.1541, 0.7564], ["O", "8f", 0.1608, 0.4586, 0.0179], ["O", "8f", 0.2099, 0.0657, 0.1595]]}}, "values": {"formation_energy_eV_per_atom": -0.646, "energy_above_hull_meV_per_atom": 171, "band_gap_eV": 2.73, "gap_is_direct": false, "least_direct_gap_eV": 2.75, "density_g_per_cm3": 1.98, "volume_Å3_per_atom": 8.62, "magnetic_order": "antiferromagnetic", "kind_of_order_is_decided_in_this_method": true, "net_moment_μB_per_formula_unit": 0.0, "covalent_groups_of_non_metals_per_formula_unit": {"C4H2O4": 1, "CH4O": 2}, "dimensions_of_bonding": 3, "is_polar": false, "nearest_neighbours_Å": {"H–O": 0.99, "H–C": 1.08, "C–O": 1.26, "Co–O": 2.06}, "neighbours": {"Co": "6 O (2 at 2.06, 2 at 2.09 and 2 at 2.11 Å) [CoO₆ octahedron, angles 87 to 93°]", "H1, H2, H3 and H4": "1 C at 1.08 to 1.09 Å", "H5": "1 O at 0.99 Å, facing 1 O at 1.64 Å (O–H···O 162°)", "C1": "1 H at 1.08 Å and 2 C at 1.34 and 1.49 Å (C–C–C 122°)", "C2": "3 H at 1.09 Å and 1 O at 1.43 Å", "C3": "2 O at 1.26 and 1.28 Å (123° apart) and 1 C at 1.49 Å", "O1 and O3": "1 C at 1.26 to 1.28 Å and 1 Co at 2.09 to 2.11 Å (C–O–Co 131 to 139°)", "O2": "1 H at 0.99 Å, 1 C at 1.43 Å and 1 Co at 2.06 Å (C–O–Co 122°)"}, "lowest_mixture_of_other_formulas": [{"formula": "H2O", "space_group": "R-3", "share_of_atoms": 0.652, "formation_energy_eV_per_atom": -1.085, "structure_is_from": "the Materials Project"}, {"formula": "C", "share_of_atoms": 0.246}, {"formula": "CoCO3", "space_group": "R-3c", "share_of_atoms": 0.072, "formation_energy_eV_per_atom": -1.506, "structure_is_from": "the Materials Project"}, {"formula": "Co", "share_of_atoms": 0.029}], "energy_above_that_mixture_meV_per_atom": 171}, "measured": ["Measured at 165 K: a = 15.547 Å, b = 7.020 Å, c = 8.227 Å and β = 115.73° (Bekö et al., Acta Crystallographica C, 2009; COD 2017286). The relaxed volume is 1.9% smaller. In the measured cell, the relaxed fractional coordinates put every atom but H within 0.05 Å of its measured place, and every H within 0.20 Å. A measured place of H is often rough, above all where it was found with X-rays, which hardly see H and put it too near the atom that it is bonded to.", "Measured: volume 8.79 Å³/atom (165 K, diffraction)."], "notes_on_the_results": {"notes": ["DFT reaches this structure both by itself and after a learned potential has taken the relaxation's first steps. No distortion of lower symmetry was looked for, except any that an order of spins or orbitals brings, so the crystal may be unstable against one.", "The lowest orders that were compared lie within 1 meV per magnetic atom of each other, so in this method the crystal would order only below about 10 K, if at all, unless other pairs of spins couple more strongly.", "The relaxed crystal is itself among the listed phases, and the Materials Project or the COD lists a sample in its space group.", "The lowest calculated mixture of competing phases rests on the fitted energy of Co, with which that metal's compounds are usually off by 0.1 eV for each of its atoms, and seldom by over 0.3. Alloys and other metal-rich compounds of Co are left out in r²SCAN+U+rVV10, and one of them might lower the mixture.", "Occupations of the d shells' natural orbitals, out of 1 for each spin, with U = 2.3 eV on Co: Co, majority 1.00 × 3, 0.99 × 2 and minority 0.99, 0.98, 0.12, 0.10, 0.03.", "The electrons with a U may settle in several states, and this is the lowest that a search found in this cell.", "The band gap is indirect, from the zone-boundary point k = (0.5, 0.5, −0.5) to the zone-boundary point k = (0.5, 0.5, 0). The least direct gap lies at the zone-boundary point k = (1, 0, 0). Here k is in the reciprocal axes of the conventional cell."]}, "run_times": {"relaxation_and_ground_state": ["The learned potential PET-OMat, first guess at the structure, which DFT may not use (46 atoms): 16 s on 4 vCPUs (Intel Xeon).", "r²SCAN+U+rVV10 single point, 19 runs (spin-polarised): from 10 s (46 atoms, 16 k-points, light settings) to 51 s (46 atoms, 120 k-points) on 16 vCPUs (AMD EPYC), summing to 6.1 min.", "r²SCAN+U+rVV10 single point (46 atoms, 16 k-points, light settings): 12 s on 4 vCPUs (AMD EPYC).", "r²SCAN+U+rVV10 search for the lowest filling of the orbitals, 3 runs (46 atoms, 9 k-points, spin-polarised, light settings): 24 s to 5.5 min each on 16 vCPUs (AMD EPYC), summing to 11 min.", "r²SCAN+U+rVV10 relaxation, 2 runs (46 atoms, spin-polarised): 40 s (30 k-points, 11 steps) and 48 s (16 k-points, 9 steps) on 16 vCPUs (AMD EPYC).", "r²SCAN+U+rVV10 single point with band energies, 2 runs (46 atoms, 120 k-points, spin-polarised): 53 s (bands at 126 k-points) and 79 s (bands at 112 k-points) on 16 vCPUs (AMD EPYC).", "Together these used 5.6 vCPU-hours."]}}